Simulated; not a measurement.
{"formula": "Ta2Zn3Ge", "space_group": "P6_3/mmc", "property": "orbital make-up of the electronic states", "method": {"name": "r²SCAN, with Löwdin's projections of the states", "program": "our DFT code", "known_error": "In our tests on 61 crystals, our DFT code and VASP agreed within 0.05 eV on a centre and 1 point on a share nine times in ten, but another choice of orbitals often changes a share by 10 to 60% of itself, and typically moves a centre by 0.1 eV, or by 0.3 for an early metal's d and 0.7 for a metal's p."}, "notes": ["Our DFT code projects the states on free atoms' orbitals, made orthogonal by Löwdin's method, and our own script averages over energy, so counts and shares are approximate.", "A shell's centre is the mean energy of the middle 80% of its filled states, over all its element's atoms, and its marks are the means around their 10% and 90% points. Its count includes its share of the bonds, so a formally empty shell has one too.", "In our tests against measurement (in arXiv:1505.05245 and arXiv:2007.11150), r²SCAN put the d states of Zn and Cd 1.6 to 3.2 eV too high.", "Energies are from the Fermi level, and states are counted down to −17 eV. A shell may have gaps between its marks, so its centre is a mean and needn't be a level. Weight in a distant band can pull a mark far out, and the centre too.", "Densities of states are of both spins, and are converged to about 5%, except beside narrow peaks and in dips. Those at the Fermi level are averaged over about 0.1 eV, so beside a steep edge they take in its tail.", "The rest of the states lies in shells that aren't named, such as most elements' outer s, or in no orbital, as between the atoms. Most metals' empty p shells aren't projected on, so their neighbours' counts and shares take in part of that weight.", "These states are calculated without spin–orbit coupling, which would split Ta 5d."], "structure": {"cell": {"a": 4.91, "c": 8.437}, "sites": [["Ta", "4f", "1/3", "2/3", 0.0624], ["Zn", "6h", 0.8276, 0.6552, 0.25], ["Ge", "2a", 0, 0, 0]], "relaxed_in": "r²SCAN", "starting_structure": "a calculated one from the Alexandria database"}, "values": {"filled_shells": {"Ta 5d": {"electrons_per_atom": 4.5, "centre_eV": -2.08, "lower_mark_eV": -6.2, "upper_mark_eV": -0.6}, "Zn 3d": {"electrons_per_atom": 9.9, "centre_eV": -7.92, "lower_mark_eV": -8.6, "upper_mark_eV": -7.2}, "Ge 4s": {"electrons_per_atom": 1.4, "centre_eV": -10.05, "lower_mark_eV": -11.9, "upper_mark_eV": -4.4}, "Ge 4p": {"electrons_per_atom": 3.5, "centre_eV": -4.62, "lower_mark_eV": -8.4, "upper_mark_eV": -1.8}}, "states_at_the_fermi_level_per_eV_per_atom": 0.25, "mean_states_per_eV_per_atom_in_ranges_from_the_fermi_level": {"−1.5 to 0 eV": 0.61, "−0.3 to 0 eV": 0.32, "0 to 0.3 eV": 0.15, "0 to 1.5 eV": 0.26}, "shares_at_the_fermi_level_percent": {"Ta 5d": 73, "Ge 4p": 8, "Zn 3d": 2, "Ge 4s": 1, "the rest": 16}, "states_at_the_fermi_level_per_eV_per_atom_of_its_element": {"Ta 5d": 0.54, "Zn 3d": 0.012, "Ge 4s": 0.009, "Ge 4p": 0.12}}, "ground_state": {"method": "r²SCAN", "program": "our DFT code", "energy_above_hull_meV_per_atom": 60, "magnetic_order": "none"}, "notes_on_the_results": {"notes": ["Within 1.5 eV of the Fermi level the density of states, per eV and atom and averaged over about 0.1 eV, is highest (1.06) at −1.15 eV. It stays above half of that from −2.12 to −0.83 eV, which reaches beyond those 1.5 eV. Within 1.5 eV of the Fermi level it is lowest (0.12) at +0.35 eV."]}, "run_times": {"this_property": ["Our DFT code, r²SCAN single point with density of states (12 atoms, 320 k-points, 2,048-point k-mesh for the density of states): 24 s on 16 vCPUs (Intel Xeon)."]}}